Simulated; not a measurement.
{"formula": "Nb2Ru3Ir3", "space_group": "Pmmm", "property": "Mössbauer parameters", "of": {"nucleus": "99Ru"}, "method": {"name": "r²SCAN", "program": "dft", "known_error": "In our tests its isomer shifts missed 11 measured ones by 0.06 mm/s on average, of a range of 1.9."}, "notes": ["The parameters are for atoms at rest. Velocities are for the γ ray of 89.4 keV. The coupling is eQVzz, for the excited level's tabulated quadrupole moment Q of +231 mb (Stone, IAEA, INDC(NDS)-0833, 2021). A site's number counts its element's sites in the structure's order.", "The isomer shift is against Ru metal, from the density at the nucleus by a straight line that is fitted to the measured shifts of 11 sites. Four of those are complex ions, which we calculated in salts of our own choice. We haven't compared this nucleus's calculated couplings with measured ones.", "Spin–orbit coupling is left out, which can move the gradients at and beside Ir. In our tests it moved some heavy elements' by next to nothing, and Bi's in Bi₂Se₃ by over half."], "values": {"sites": {"Ru1": {"isomer_shift_mm_per_s": -0.03, "quadrupole_coupling_mm_per_s": -0.07, "Vzz_1e21_V_per_m2": -0.94, "asymmetry": 0.12, "Vzz_axis": "along c"}, "Ru2": {"isomer_shift_mm_per_s": -0.11, "quadrupole_coupling_mm_per_s": null}, "Ru3": {"isomer_shift_mm_per_s": -0.03, "quadrupole_coupling_mm_per_s": 0.09, "Vzz_1e21_V_per_m2": 1.17, "asymmetry": 0.45, "Vzz_axis": "along b"}}, "mean_isomer_shift_mm_per_s": -0.05}, "structure": {"cell": {"a": 3.886, "b": 3.886, "c": 7.761}, "sites": [["Nb", "2q", 0, 0, 0.2479], ["Ru", "1b", 0.5, 0, 0], ["Ru", "1d", 0.5, 0, 0.5], ["Ru", "1e", 0, 0.5, 0], ["Ir", "1g", 0, 0.5, 0.5], ["Ir", "2t", 0.5, 0.5, 0.2502]], "relaxed_in": "r²SCAN", "starting_structure": "a calculated one from the Alexandria database"}, "ground_state": {"method": "r²SCAN", "program": "dft", "energy_above_hull_meV_per_atom": 4, "magnetic_order": "none"}, "notes_on_the_results": {"notes": ["At Ru1, a coarser mesh of k-points changes the quadrupole coupling by 0.01 mm/s.", "At Ru2 the calculation gives a quadrupole coupling eQVzz of 0.00 mm/s, from Vzz = +0.034 along c and η = 0.56 (a coarser mesh of k-points changes it by 0.01 mm/s), with Vzz in 10²¹ V/m². The mesh changes the quadrupole coupling by more than its size, so it isn't given as a value.", "By Löwdin's projections, Ru1's d orbitals hold 7.26 electrons, and dxy + dx²−y² − (dxz + dyz)/2 − dz² is −0.06, with z along the axis of Vzz; Ru2's d orbitals hold 7.28 electrons, and dxy + dx²−y² − (dxz + dyz)/2 − dz² is −0.06, with z along the axis of Vzz; Ru3's d orbitals hold 7.26 electrons, and dxy + dx²−y² − (dxz + dyz)/2 − dz² is −0.06, with z along the axis of Vzz. These counts move charge from anions to cations, so they compare only between sites with like neighbours, and to about 0.03 electron. A positive imbalance makes Vzz more positive, but uneven p orbitals, which aren't counted, often outweigh it."]}, "run_times": {"this_property": ["r²SCAN single point with electric field gradients, 2 runs (8 atoms): 14 s (1,568 k-points) and 33 s (3,328 k-points) on 16 vCPUs (AMD EPYC).", "r²SCAN single point (8 atoms, 800 k-points): 33 s on 4 vCPUs (AMD EPYC).", "Together these used 15 vCPU-minutes."]}}